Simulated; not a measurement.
{"formula": "NaP15", "space_group": "P-1", "property": "point defect", "of": {"defect": "Ge on P's site", "site": ["P", "2i", 0.3382, 0.6885, 0.9326]}, "method": {"name": "HSE06 supercell at one k-point, with the atoms held where r²SCAN+rVV10 left them after a search in PBEsol, and corrected for its size", "program": "VASP 6.6.1, with our DFT code for the band gap and the permittivities, and pydefect 0.10.1 for the correction"}, "notes": ["Only the nearest neighbours are listed, so longer bonds may be left out.", "The remaining notes are on the crystal's structure and ground state.", "The gap in r²SCAN+rVV10 is typically 20 to 30% too narrow, by our tests."], "values": {"host_band_gap_eV": 2.04, "stable_charges": [1, 0, -1], "transition_levels": [{"charges": "+1/0", "above_valence_band_eV": 0.48, "below_conduction_band_eV": 1.56}, {"charges": "0/-1", "above_valence_band_eV": 0.81, "below_conduction_band_eV": 1.23}]}, "structure": {"cell": {"a": 6.965, "b": 9.101, "c": 11.546, "alpha": 92.58, "beta": 100.03, "gamma": 106.96}, "sites": [["Na", "2i", 0.2109, 0.2113, 0.4985], ["P", "2i", 0.0122, 0.3392, 0.9037], ["P", "2i", 0.0221, 0.4446, 0.3361], ["P", "2i", 0.0193, 0.9013, 0.1614], ["P", "2i", 0.1073, 0.9133, 0.3515], ["P", "2i", 0.1054, 0.758, 0.7959], ["P", "2i", 0.2147, 0.5945, 0.2312], ["P", "2i", 0.2582, 0.4796, 0.6703], ["P", "2i", 0.2859, 0.8635, 0.6662], ["P", "2i", 0.3074, 0.9883, 0.0942], ["P", "2i", 0.3119, 0.4533, 0.8631], ["P", "2i", 0.3382, 0.6885, 0.9326], ["P", "2i", 0.3487, 0.8082, 0.3556], ["P", "2i", 0.3765, 0.2377, 0.1354], ["P", "2i", 0.4656, 0.0804, 0.7726], ["P", "2i", 0.4937, 0.7152, 0.6716]], "relaxed_in": "r²SCAN+rVV10", "starting_structure": "a calculated one from the Materials Project"}, "ground_state": {"method": "r²SCAN+rVV10", "program": "our DFT code", "energy_above_hull_meV_per_atom": 0, "magnetic_order": "none"}, "notes_on_the_results": {"notes": ["Charges from +1 to −1 were calculated, in a supercell of 64 atoms whose images lie 9.7 Å apart. There, at one mean-value k-point, away from Γ, VASP relaxed eleven defect structures with PBEsol, and then, with r²SCAN+rVV10, the best at each charge that the defect held. A relaxation stops, often at its first step in the second functional, once it is predicted to gain under 4 meV more in the first or 8 meV in the second, and that gain is counted. One that runs out of steps may have up to 50 meV left. The size correction (after Kumagai and Oba) uses a static permittivity of 7.7 to 11.4 by axis. Of three sites it is on the one that is lowest at a charge of −1, by 0.09 and 0.13 eV in PBEsol. Its other charges were started only there, and on another site its levels may differ. Of the 15 sites that P has, only three were calculated.", "VASP then ran HSE06 on three of the defect's structures and on the perfect cell, with the atoms held. Those are the states that were stable in r²SCAN or might become so, and the hybrid hasn't tested any other charge. The valence-band top is the perfect cell's highest level, moved by r²SCAN's step from its k-point to the true top, and the gap of 2.0 eV is HSE06's by our DFT code.", "As the Fermi level rises through the gap, the defect's charge goes from +1 to 0, then −1. (+1/0) lies 0.48 eV above the valence-band top and 1.56 eV below the conduction-band bottom. (0/−1) lies 0.81 eV above the valence-band top and 1.23 eV below the conduction-band bottom.", "Counting from the valence-band top, the study from r²SCAN+rVV10's energies, in the same gap, has (+1/−1) at 0.63 eV.", "At a charge of −1, it has 3 P at 2.38 to 2.49 Å, where P had 3 P at 2.20 to 2.31 Å, and lies 0.3 Å off the site. At a charge of 0, with one unpaired electron and 35% of the atoms' spin on one Ge, it has 3 P at 2.38 to 2.43 Å, where P had 3 P at 2.20 to 2.31 Å, and lies 0.4 Å off the site. At a charge of +1, it has 5 P at 2.39 to 2.88 Å, where P had 3 P at 2.20 to 2.31 Å, and lies 0.5 Å off the site."], "on_the_method": {"known_error": "Only two deep acceptors' levels were checked, which were 0.06 and 0.13 eV deeper than measured."}}, "run_times": {"this_property": ["Our DFT code, r²SCAN single point, 2 runs (32 atoms): 8 s (18 k-points) and 24 s (72 k-points) on 16 vCPUs (AMD EPYC).", "Our DFT code, r²SCAN single point with band energies, 3 runs (32 atoms, 18 k-points): from 15 s (bands at 30 k-points) to 31 s (bands at 96 k-points) on 16 vCPUs (AMD EPYC), summing to 71 s.", "Our DFT code, HSE06 single point with band energies (32 atoms, 18 k-points, bands at 5 k-points): 4.5 min on 32 vCPUs (Intel Xeon).", "Our DFT code, r²SCAN single point with band energies (32 atoms, 30 k-points, bands at 4 k-points): 16 s on 16 vCPUs (Intel Xeon).", "Our DFT code, r²SCAN DFPT Γ-point phonons, permittivity and Born charges with their ground state (32 atoms, 24 k-points, further k-points of its own for the field's response): 4.3 min on 16 vCPUs (Intel Xeon).", "pydefect, finite-size charge corrections, 12 runs: 2 to 3 s each on 4 vCPUs (AMD EPYC), summing to 30 s.", "Its runs, timed or not, include those on the perfect crystal, and the semilocal search for the defect's structures."]}}